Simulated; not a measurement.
{"formula": "Ac2PaNpN6", "space_group": "P2_1/c", "property": "Mössbauer parameters", "of": {"nucleus": "237Np"}, "method": {"name": "r²SCAN", "program": "dft", "known_error": "In our tests its isomer shifts missed 6 measured ones by 6 mm/s on average, of a range of 92."}, "notes": ["The parameters are for atoms at rest. They are calculated with harder PAW data than usual. Velocities are for the γ ray of 59.54 keV. The coupling is eQVzz, for the ground level's tabulated quadrupole moment Q of +3886 mb (Stone, IAEA, INDC(NDS)-0833, 2021).", "The isomer shift is against NpAl₂, from the density at the nucleus by a straight line that is fitted to the measured shifts of 6 sites. So few sites, of which only one is in a metal, make the known error itself unsure. The one of Np(VI) was missed by 16 mm/s when it was left out of the fit. We haven't compared this nucleus's calculated couplings with measured ones.", "Spin–orbit coupling is left out, which can move the gradients at and beside Pa and Np. In our tests it moved some heavy elements' by next to nothing, and Bi's in Bi₂Se₃ by over half.", "The remaining notes are on the crystal's structure and ground state.", "Few compounds of Pa have been made, so a missing competing phase is likelier than usual.", "With spin–orbit coupling a gap in r²SCAN is usually too narrow, so it needn't be nearer the real one than the gap without."], "caution": "The crystal's structure or ground state is in some doubt; see the notes after the results.", "structure": {"cell": {"a": 6.106, "b": 6.079, "c": 10.529, "beta": 125.3}, "sites": [["Ac", "4e", 0.2562, 0.0222, 0.7505], ["Pa", "2a", 0, 0, 0], ["Np", "2d", 0.5, 0, 0.5], ["N", "4e", 0.1832, 0.0138, 0.2597], ["N", "4e", 0.2753, 0.7104, 0.0394], ["N", "4e", 0.3241, 0.226, 0.0421]], "relaxed_in": "r²SCAN", "starting_structure": "a calculated one from the Alexandria database"}, "values": {"sites": {"Np": {"isomer_shift_mm_per_s": -72, "quadrupole_coupling_mm_per_s": null}}}, "ground_state": {"method": "r²SCAN", "program": "dft", "energy_above_hull_meV_per_atom": 24, "magnetic_order": "none"}, "notes_on_the_results": {"notes": ["At Np the calculation gives a quadrupole coupling eQVzz of +29.16 mm/s, from Vzz = +14.9 at 20° to its shortest bond (to N) and η = 0.91, with Vzz in 10²¹ V/m².", "No quadrupole coupling is given as a value, since the f shell may be partly filled, and this calculation can't be relied on for which of its orbitals are filled.", "The remaining notes are on the crystal's structure and ground state.", "In r²SCAN, a gap as narrow as this crystal's is often half the real one, or less.", "Spin–orbit coupling takes the ground state's density of states at the Fermi level from 0.00 to 0.48 per eV per atom."]}, "run_times": {"this_property": ["r²SCAN single point with electric field gradients (20 atoms, 108 k-points, 800 eV cutoff): 40 s on 16 vCPUs (AMD EPYC)."]}}